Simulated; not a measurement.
{"formula": "GdNbO4", "space_group": "I4_1/a", "property": "Bader charges", "method": {"name": "r²SCAN, with Bader's analysis of the density", "program": "our DFT code", "known_error": "In our tests on over 100 crystals, our DFT code's and VASP's mean charges of an element differed by 0.01 e in the median, and by about 0.3 e at most, in perchlorates, where our DFT code's match a calculation with all the electrons."}, "notes": ["A Bader charge is not an oxidation state: in a salt it's usually smaller, and in an alloy it also counts how the atoms share the space.", "Our own script averages the atoms' charges, and gives any maximum of the density on a bond between two like atoms of a non-metal or metalloid to those atoms.", "The remaining notes are on the crystal's structure and ground state.", "In a wide-gap oxide of Ti, V, Nb, Ta, Mo or W, the gap in r²SCAN is typically 0 to 15% below the measured edge of absorption, by our tests.", "r²SCAN can choose the wrong magnetic order, or give one to a crystal that really has none."], "structure": {"origin_choice": 2, "cell": {"a": 5.25, "c": 11.139}, "sites": [["Gd", "4a", 0, 0.25, 0.125], ["Nb", "4b", 0, 0.25, 0.625], ["O", "16f", 0.1732, -0.0018, 0.2863]], "relaxed_in": "r²SCAN", "starting_structure": "a calculated one from the Open Quantum Materials Database"}, "values": {"mean_charges_e": {"Gd": 2.25, "Nb": 2.78, "O": -1.26}, "mean_basin_volumes_Å3": {"Gd": 13.7, "Nb": 9.9, "O": 13.3}}, "ground_state": {"method": "r²SCAN", "program": "our DFT code", "energy_above_hull_meV_per_atom": 0, "magnetic_order": "antiferromagnetic"}, "run_times": {"this_property": ["Our DFT code, r²SCAN single point with Bader charges (12 atoms, 245 k-points, spin-polarised): 60 s on 4 vCPUs (AMD EPYC)."]}}